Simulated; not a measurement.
{"formula": "HgCd3Se4", "space_group": "P-43m", "property": "lattice thermal conductivity", "of": {"temperature_K": 600}, "method": {"name": "the phonons' Boltzmann equation with three-phonon, four-phonon and isotope scattering, and wave-like tunnelling between branches, on forces from r²SCAN+rVV10", "program": "The DFT code, phono3py 4.13 and FourPhonon 1.3, with our own scripts for the force constants", "known_error": "In our tests near 300 K, some in PBEsol, crystals that were too anharmonic for this method or had imaginary modes came out at 0.3 to 4 times the measured value."}, "notes": ["Hg and Cd are ordered here on sites with like surroundings, over which a real sample may mix them at random. The conductivity is the ordered model's. Scattering by disorder is left out, so the disordered alloy's may be several times lower, above all where it mixes unlike masses.", "Wavevectors q are in the reciprocal axes of the conventional cell.", "The values leave out spin–orbit coupling.", "The remaining notes are on the crystal's structure and ground state.", "Without spin–orbit coupling, a narrow gap in r²SCAN+rVV10 of a compound of Sb, Te, Hg or Tl can be too wide as well as too narrow.", "With spin–orbit coupling a gap in r²SCAN+rVV10 is usually too narrow, so it needn't be nearer the real one than the gap without."], "caution": "Some of these results are doubtful; see the notes after them.", "structure": {"cell": {"a": 6.112}, "sites": [["Hg", "1a", 0, 0, 0], ["Cd", "3c", 0, 0.5, 0.5], ["Se", "4e", 0.2516, 0.2516, 0.2516]], "relaxed_in": "r²SCAN+rVV10", "starting_structure": "a calculated one from the Alexandria database"}, "values": {"conductivity_W_per_m_K": null}, "ground_state": {"method": "r²SCAN+rVV10", "program": "dft", "energy_above_hull_meV_per_atom": 9, "magnetic_order": "none"}, "notes_on_the_results": {"notes": ["The conductivity isn't settled, since in displacements as large as thermal motion's at 600 K the cubic forces are 35.5% of the harmonic ones, and we trust force constants of the lattice at rest only up to 30%. The fitted force constants give no imaginary phonon.", "Its phonons' widths are on average 10.6% of their frequencies, where we trust this perturbation theory only up to 8%. Without four-phonon scattering, whose calculated rates are unsure once they are so high, the mean width would be 3.3%. The solution itself came to 0.51 W/(m K), as a mean over directions. That and the figures below may be far off, and count as no values. In our tests, crystals that were too anharmonic mostly came out at 0.4 to 0.9 times their measured conductivities, but CuI at 4 times. The force constants were fitted to the forces in 78 randomly displaced supercells, with Born charges found by perturbation theory with r²SCAN.", "The heat capacity is 1.44 MJ/(m³ K). In displacements as large as classical thermal motion's, the cubic forces are 36% of the harmonic ones. The strongest bonds set that figure, which says little of a loosely held atom. Over all the modes, most of which carry little heat, the phonons' widths are on average 10.6% of their frequencies, and would be 3.3% without four-phonon scattering. Four-phonon collisions make 55% of the scattering of those that carry the heat.", "Half of the heat is carried by phonons below 43 cm⁻¹, and nine tenths below 103, in a spectrum that reaches 198 and whose widest gap runs from 126 to 156. Half is carried by free paths of over 2.9 nm, in modes that hold 2.9% of the heat capacity. Half is carried by phonons that are faster than 1.5 km/s, and half by those that live longer than 1.7 ps. These medians follow whichever modes still carry the heat, so more scattering can raise them.", "By frequency, in steps of 20 cm⁻¹ from zero, the shares of the heat are 29, 16, 20, 13, 10 and 10%, with 2% above 120. By branch, counted from the lowest at each wavevector, the first 6 carry 17, 13, 3, 2, 4 and 9%, and the other 18 together 52%.", "These are the 8 modes with the largest shares of the heat on this mesh of 1,331 wavevectors, each with its number of equivalent wavevectors, its frequency, speed and lifetime, and their joint share: branch 2 at q = (1/11, 0, 0), ×6, 8 cm⁻¹, 1.6 km/s, 40 ps, 4.2%; branch 1 at q = (1/11, 0, 0), ×6, 8 cm⁻¹, 1.6 km/s, 40 ps, 4.2%; branch 1 at q = (1/11, 1/11, 0), ×12, 7 cm⁻¹, 1.0 km/s, 45 ps, 3.3%; branch 2 at q = (1/11, 1/11, 0), ×12, 14 cm⁻¹, 1.7 km/s, 14 ps, 3.1%; branch 1 at q = (2/11, 1/11, 0), ×24, 14 cm⁻¹, 1.5 km/s, 9.6 ps, 2.5%; branch 1 at q = (2/11, 1/11, 1/11), ×24, 16 cm⁻¹, 1.4 km/s, 9.5 ps, 1.9%; branch 3 at q = (1/11, 0, 0), ×6, 16 cm⁻¹, 3.1 km/s, 4.8 ps, 1.9%; branch 9 at q = (3/11, 2/11, 1/11), ×48, 63 cm⁻¹, 2.9 km/s, 1.0 ps, 1.7%. The modes nearest Γ also stand for the longer waves that the mesh misses, so their shares, and those of the lowest frequencies, depend on the mesh. The four-phonon rates are sampled at random, so the lifetime and share of a mode that is scattered mostly that way can be far off.", "It would be the same with one isotope of each element, and 1% lower by relaxation times, which treat every collision as resisting the flow. Tunnelling between modes gives 29% of it, or 0.15 W/(m K), which is left out of the shares of the heat above. Our own correction for the longest sound waves, which phono3py's mesh samples poorly, gives 6% of the conductivity. In grains of 100 nm, whose walls scatter every phonon, it is 0.48 W/(m K), or 94% as much. Of the heat in those grains, tunnelling aside, half is carried below 46 cm⁻¹ and nine tenths below 103, and the lowest three branches carry 28%. Tunnelling isn't calculated again for the mean values with one isotope of each element and in grains, but is held at 0.15 W/(m K). No value is given without four-phonon scattering, since it came out over three times as high or unphysical, as can happen where a mode has almost no three-phonon decay on the mesh.", "By the fitted force constants, the lowest optical mode at Γ is 23 cm⁻¹, with 47% of its kinetic energy on Hg, 32% on Cd and 21% on Se; and the lowest mode of the waves that double the cell, at R, is 20 cm⁻¹, with 64% of its kinetic energy on Hg, 22% on Se and 14% on Cd. Under 40 cm⁻¹ the fit can be off by tens of cm⁻¹, and can hide a weak instability.", "At 600 K its phonons are strongly damped. Heat then also shifts their frequencies, which is left out, and can change the value by a third or more.", "A separate calculation of its harmonic spectrum, by frozen waves, found no imaginary mode at its own wavevectors."]}, "run_times": {"this_property": ["Drawing of randomly displaced supercells: 1 s on 4 vCPUs (AMD EPYC).", "r²SCAN+rVV10 single point, 66 runs: from 11 s (32 atoms, 2×2×2 k-mesh) to 38 s (40 atoms, 18 k-points) on 16 vCPUs (AMD EPYC), summing to 19 min.", "r²SCAN+rVV10 single point, 16 runs: from 21 s (24 atoms, 2×2×2 k-mesh) to 46 s (32 atoms, 6 k-points) on 4 vCPUs (AMD EPYC), summing to 8.2 min.", "r²SCAN DFPT permittivity and Born charges with their ground state (8 atoms, 256 k-points, further k-points of its own for the field's response): 45 s on 16 vCPUs (Intel Xeon).", "phono3py and FourPhonon, phonon Boltzmann transport with three-phonon scattering and randomly sampled four-phonon processes, after a fit of force constants to given forces (8 atoms, 1,331 three-phonon q-points): 70 s on 16 vCPUs (AMD EPYC).", "Together these used 6.1 vCPU-hours."]}}